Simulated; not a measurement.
{"formula": "RbLa2AuS4", "space_group": "Cmcm", "property": "orbital make-up of the electronic states", "method": {"name": "r²SCAN+rVV10, with Löwdin's projections of the states", "program": "our DFT code", "known_error": "In our tests on 61 crystals, our DFT code and VASP agreed within 0.05 eV on a centre and 1 point on a share nine times in ten, but another choice of orbitals often changes a share by 10 to 60% of itself, and typically moves a centre by 0.1 eV, or by 0.3 for an early metal's d and 0.7 for a metal's p."}, "notes": ["Our DFT code projects the states on free atoms' orbitals, made orthogonal by Löwdin's method, and our own script averages over energy, so counts and shares are approximate.", "A shell's centre is the mean energy of the middle 80% of its filled states, over all its element's atoms, and its marks are the means around their 10% and 90% points. Its count includes its share of the bonds, so a formally empty shell has one too.", "Energies are from the valence-band top, and states are counted down to −12 eV, or −17 for Rb 4p, La 5d and S 3p. A shell may have gaps between its marks, so its centre is a mean and needn't be a level. Weight in a distant band can pull a mark far out, and the centre too.", "The shares of the highest filled and the lowest empty state are means over any states that are degenerate with them. Those within 0.3 eV can differ, since a flatter band nearby can outweigh that state.", "The rest of the states lies in shells that aren't named, such as most elements' outer s, or in no orbital, as between the atoms. Most metals' empty p shells aren't projected on, so their neighbours' counts and shares take in part of that weight.", "The d shell of La is wide enough to take in part of the neighbours' states, so its weight in the filled states can be too high.", "The f shell of La is empty in the free atom, so its count is mixed in from other states, and its weight in the filled states depends much on the projection.", "r²SCAN puts the empty f levels of La too low, so their share of the lowest empty states can be too high.", "These states are calculated without spin–orbit coupling, which would split Au 5d and Rb 4p.", "The remaining notes are on the crystal's structure and ground state.", "The gap in r²SCAN+rVV10 is typically 20 to 30% too narrow, by our tests."], "values": {"filled_shells": {"Rb 4p": {"electrons_per_atom": 6.0, "centre_eV": -10.4, "lower_mark_eV": -10.6, "upper_mark_eV": -10.3}, "La 5d": {"electrons_per_atom": 1.8, "centre_eV": null, "lower_mark_eV": null, "upper_mark_eV": -1.3}, "La 4f": {"electrons_per_atom": 0.2, "centre_eV": -1.51, "lower_mark_eV": -4.2, "upper_mark_eV": -0.4}, "Au 5d": {"electrons_per_atom": 9.6, "centre_eV": -3.53, "lower_mark_eV": -4.7, "upper_mark_eV": -1.0}, "S 3p": {"electrons_per_atom": 4.8, "centre_eV": -2.32, "lower_mark_eV": -4.6, "upper_mark_eV": -0.9}}, "shares_within_0.3_eV_of_the_valence_band_top_percent": {"S 3p": 59, "Au 5d": 29, "La 5d": 4, "La 4f": 4, "the rest": 4}, "shares_within_0.3_eV_of_the_conduction_band_bottom_percent": {"La 5d": 75, "La 4f": 9, "S 3p": 8, "Au 5d": 2, "the rest": 7}, "shares_of_the_highest_filled_state_percent": {"S 3p": 59, "Au 5d": 31, "La 4f": 4, "La 5d": 3, "the rest": 3}, "shares_of_the_lowest_empty_state_percent": {"La 5d": 75, "S 3p": 10, "La 4f": 5, "Au 5d": 3, "the rest": 7}}, "structure": {"cell": {"a": 4.211, "b": 14.192, "c": 14.394}, "sites": [["Rb", "4c", 0, 0.114, 0.25], ["La", "8f", 0, 0.3672, 0.0641], ["Au", "4c", 0, 0.8434, 0.25], ["S", "4a", 0, 0, 0], ["S", "4c", 0, 0.4399, 0.25], ["S", "8f", 0, 0.2631, 0.6081]], "relaxed_in": "r²SCAN+rVV10", "starting_structure": "a calculated one from the Alexandria database"}, "ground_state": {"method": "r²SCAN+rVV10", "program": "our DFT code", "energy_above_hull_meV_per_atom": 46, "magnetic_order": "none"}, "notes_on_the_results": {"notes": ["Part of La 5d lies far down, among the s bands, which pull its lower mark down to −11.8 eV, and can pull its centre too, which comes out at −3.53 eV, so neither is given as a value.", "The highest energy at which Rb 4p holds most of the states is −10.30 eV, and the next band begins 5.05 eV above that."]}, "run_times": {"this_property": ["Our DFT code, r²SCAN+rVV10 single point with density of states (16 atoms, 108 k-points, 784-point k-mesh for the density of states): 55 s on 16 vCPUs (Intel Xeon)."]}}